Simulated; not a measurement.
{"material": "amorphous SiO₂/largely crystalline HfO₂ with an oxide layer of 75% Ce and 25% Eu", "family": "dipole layers between amorphous silica and largely crystalline hafnia", "design": {"dopant": "Eu", "codopant": "Ce", "share": 75}, "added_cations_1e14_per_cm2": {"Ce": 5.44, "Eu": 1.81}, "method": "Learned potentials made this structure. NEP89 quenched the two films, and PET-MAD relaxed them, and then, with every mass set to 25 u, melted the middle of the stack at 5000 K, held it at 3200 K for 4.5 ps, cooled it to 1400 K in 9 ps and then to 100 K, and relaxed it. r²SCAN in VASP at 420 eV (PAW, Γ point, dipole correction) then relaxed it for up to 12 steps, towards 0.12 eV/Å. Atoms tagged 0 stayed where the potentials put them, and those tagged 2 moved as one body. A threshold shift is the vacuum step of a blank, which is the same stack with a layer of HfO₂, less this stack's. The learned potential is poor for open 4f shells, so it melted Y in place of Eu, and only the DFT relaxation tells the two apart. There Eu is trivalent, with its 4f electrons held in the core, so their levels are left out of the gap. Our DFT code has no PAW file of Eu, Gd or Yb with 4f in the core, so VASP calculated these cells. The undoped ones are our DFT code's.", "check_against_measurements": "This method missed its check: for six elements, differences between mean shifts were 0.32 V off, where 0.25 was allowed and predicting no change gives 0.44. That supports a large change's direction, and not its size. The other quantities are unchecked. No measured shift was compared for Ce. No measured shift was compared for Eu.", "limits": "There is no silicon channel, gate metal or fixed charge, and the layer was put at the interface by hand. The potentials have no explicit long-range electrostatics. PET-MAD's energies favour large dipoles more than r²SCAN's do, so it probably exaggerates differences between layers. The slab's free faces can set its gap. The melt's height is fixed by an assumed volume for each oxide, which the added thickness mostly repeats.", "note": "This is one small glass. Its step scatters from glass to glass by 0.6 to 1.2 V, depending on the layer, so only the mean of many is a prediction. A state's shares are of its weight inside VASP's PAW spheres, and another division would give other shares.", "zero_of_the_shifts": "The blank only adds HfO₂ to HfO₂, which should shift nothing, yet its vacuum step lies 0.26 ± 0.05 V from that of the stack with no layer, for an unknown cause. So the zero of these shifts is unsure by about that much, and those from the blank were mostly more negative than the measured ones.", "threshold_shift_of_all_cells_V": {"mean": -0.483, "standard_error": 0.062, "cells": 123, "mean_from_the_stack_with_no_layer": -0.203}, "r2SCAN": {"vacuum_step_hafnia_less_silica_eV": -1.198, "slab_gap_eV": 1.263, "highest_filled_state_shares": {"O": 0.94, "Si": 0.0, "Hf": 0.05, "Eu": 0.0, "Ce": 0.0}, "lowest_empty_state_shares": {"O": 0.01, "Si": 0.0, "Hf": 0.0, "Eu": 0.0, "Ce": 0.99}, "threshold_shift_V": -0.479, "largest_force_left_eV_per_angstrom": 0.056, "dopants": {"Ce": {"effective_coordination_number": 5.48, "oxygen_bond_angstrom": 2.265, "share_of_its_oxygens_on_Si": 0.27, "share_of_its_oxygens_on_Hf": 0.69}, "Eu": {"effective_coordination_number": 6.35, "oxygen_bond_angstrom": 2.345, "share_of_its_oxygens_on_Si": 0.0, "share_of_its_oxygens_on_Hf": 0.93}}, "Si_O_Si_bridges": 43, "oxygens_on_one_Si": 10, "O_O_bonds": 0}, "structure_from_the_learned_potentials": {"cell_angstrom": [10.5, 10.5, 29.0], "elements": "O O O O Si O O Si Si Si O O Si O O O O Si Si O O O O O Si Si O Si O O O O O Si Si Si O Si Si Si Si O O O O O O Si O O O O O O O O O O Si Si Si O O Si O O Si O O O Si O O O Hf O O Hf O O O Hf O O Hf O Hf Hf O O O O Hf Hf Hf O O O Hf Hf O O O O O O O Hf Hf Hf Hf O O Hf Hf O O O O Hf O O Hf Hf O Hf O Hf O O O Hf O O O O O O Hf O O O O O O O Eu O O Ce O Ce Eu O Ce O O O Ce O O O O Ce Ce O O", "tags": "01001011111001110110111010011010100000000111001001101010000100000110111021211212122221222112111221122222221111111222111112112112121212122222121111111111111111111111111", "positions_angstrom": [[6.782, 2.084, 7.417], [10.346, 7.912, 10.317], [2.41, 1.189, 8.215], [6.141, 0.869, 5.178], [2.512, 2.598, 14.082], [6.708, 7.78, 6.446], [2.63, 7.484, 11.198], [0.107, 0.792, 11.383], [10.181, 4.99, 9.707], [6.826, 7.69, 11.978], [2.899, 3.207, 12.612], [4.824, 8.987, 5.299], [7.979, 6.825, 6.864], [5.32, 2.882, 11.791], [4.668, 6.236, 9.715], [0.969, 5.605, 10.508], [10.348, 5.186, 8.1], [2.505, 0.423, 9.657], [8.84, 7.422, 9.786], [9.706, 1.882, 7.82], [1.401, 1.225, 10.531], [6.937, 6.121, 12.261], [8.85, 5.834, 10.097], [5.014, 4.557, 7.615], [6.412, 1.758, 11.369], [10.426, 5.354, 6.484], [1.465, 5.712, 6.032], [9.215, 3.206, 11.847], [2.145, 9.388, 9.226], [2.702, 5.34, 8.31], [9.92, 3.562, 10.398], [10.083, 3.88, 5.928], [10.122, 1.959, 12.407], [9.359, 0.531, 8.654], [7.016, 2.098, 5.805], [4.957, 0.007, 5.906], [5.346, 5.989, 5.356], [6.513, 0.741, 8.275], [1.21, 9.049, 7.938], [5.143, 7.518, 5.966], [9.977, 2.309, 6.274], [7.636, 8.11, 10.619], [2.504, 8.672, 14.106], [4.97, 9.357, 14.151], [9.336, 6.486, 5.989], [7.905, 10.429, 8.293], [3.736, 0.275, 10.694], [2.366, 6.455, 7.183], [0.948, 1.643, 5.939], [7.43, 8.546, 13.208], [6.214, 1.19, 9.83], [7.331, 5.355, 7.053], [1.344, 3.582, 14.665], [8.602, 1.874, 5.465], [3.793, 3.758, 10.016], [1.222, 7.476, 7.728], [6.362, 3.542, 5.404], [3.753, 7.246, 6.829], [2.174, 0.802, 6.619], [4.124, 6.749, 11.167], [5.979, 4.816, 6.334], [10.334, 9.829, 8.213], [5.356, 10.391, 7.504], [4.13, 4.898, 8.931], [1.809, 9.721, 6.591], [2.531, 9.36, 19.165], [4.027, 3.802, 11.641], [3.577, 0.885, 5.798], [9.424, 0.636, 10.265], [4.119, 5.389, 12.073], [0.989, 7.074, 11.209], [8.545, 7.534, 8.184], [7.571, 5.491, 21.996], [4.318, 6.96, 17.929], [2.319, 6.61, 22.292], [2.275, 6.999, 20.126], [8.691, 9.924, 15.312], [9.321, 1.358, 22.294], [7.076, 3.59, 17.499], [7.569, 8.017, 21.804], [7.572, 0.882, 18.15], [4.069, 4.026, 23.392], [4.061, 2.77, 21.809], [5.82, 7.982, 23.755], [2.319, 1.361, 22.294], [0.313, 0.388, 18.688], [5.821, 6.608, 22.287], [4.068, 9.275, 23.39], [2.322, 5.176, 23.822], [6.366, 3.533, 14.388], [0.355, 5.02, 16.827], [0.566, 8.016, 21.806], [7.535, 7.855, 19.524], [7.305, 5.145, 13.935], [5.768, 10.437, 17.565], [5.822, 5.174, 23.816], [0.567, 2.767, 21.811], [5.858, 9.142, 19.175], [6.808, 10.154, 14.297], [5.82, 1.359, 22.292], [9.32, 2.731, 23.764], [2.317, 7.983, 23.762], [5.819, 10.423, 23.819], [2.32, 10.425, 23.82], [4.069, 0.244, 22.0], [7.569, 2.766, 21.808], [4.818, 4.679, 16.687], [5.639, 5.304, 18.429], [7.518, 2.458, 19.521], [0.445, 2.241, 19.583], [4.031, 8.03, 19.584], [9.469, 2.114, 16.495], [6.178, 0.998, 15.748], [0.569, 9.272, 23.391], [7.57, 9.271, 23.389], [9.32, 10.421, 23.82], [3.654, 4.411, 18.955], [6.355, 0.627, 12.546], [5.766, 6.731, 20.145], [9.344, 0.225, 17.13], [9.35, 7.111, 20.164], [7.57, 0.242, 22.002], [5.548, 2.904, 16.018], [4.215, 2.663, 19.71], [9.319, 7.98, 23.758], [9.131, 3.922, 17.037], [2.397, 1.692, 20.162], [7.571, 4.025, 23.389], [5.832, 1.426, 20.196], [9.319, 5.174, 23.818], [6.421, 8.967, 16.28], [0.57, 4.023, 23.395], [8.828, 8.817, 18.14], [5.819, 2.734, 23.76], [6.283, 6.582, 15.055], [0.57, 0.24, 22.001], [0.572, 5.489, 22.002], [2.318, 2.734, 23.766], [9.322, 6.608, 22.289], [4.061, 8.019, 21.806], [9.186, 1.466, 20.282], [4.069, 5.493, 22.001], [2.329, 1.0, 13.861], [4.498, 1.67, 17.865], [6.004, 3.887, 19.8], [9.398, 3.589, 19.01], [8.091, 7.522, 16.19], [3.624, 2.756, 15.298], [0.494, 9.978, 12.241], [3.486, 9.939, 12.699], [7.335, 6.479, 18.067], [0.599, 8.385, 19.58], [2.34, 0.492, 17.564], [7.767, 2.62, 11.476], [0.446, 5.63, 14.557], [1.568, 2.675, 17.896], [5.153, 7.91, 11.721], [2.54, 6.11, 15.55], [4.406, 7.752, 15.69], [10.177, 7.505, 15.316], [3.975, 9.596, 16.907], [0.557, 7.035, 12.769], [0.72, 10.19, 16.257], [0.407, 9.289, 14.316], [2.513, 4.448, 16.937], [8.643, 5.298, 15.481], [9.103, 4.368, 12.976]]}, "structure_after_r2SCAN": {"cell_angstrom": [10.5, 10.5, 29.0], "elements": "O O O O Si O O Si Si Si O O Si O O O O Si Si O O O O O Si Si O Si O O O O O Si Si Si O Si Si Si Si O O O O O O Si O O O O O O O O O O Si Si Si O O Si O O Si O O O Si O O O Hf O O Hf O O O Hf O O Hf O Hf Hf O O O O Hf Hf Hf O O O Hf Hf O O O O O O O Hf Hf Hf Hf O O Hf Hf O O O O Hf O O Hf Hf O Hf O Hf O O O Hf O O O O O O Hf O O O O O O O Eu O O Ce O Ce Eu O Ce O O O Ce O O O O Ce Ce O O", "tags": "01001011111001110110111010011010100000000111001001101010000100000110111021211212122221222112111221122222221111111222111112112112121212122222121111111111111111111111111", "positions_angstrom": [[6.782, 2.084, 7.417], [10.347, 7.889, 10.247], [2.41, 1.189, 8.215], [6.141, 0.869, 5.178], [2.389, 2.474, 13.932], [6.708, 7.78, 6.446], [2.605, 7.442, 11.187], [0.114, 0.756, 11.348], [10.17, 4.959, 9.688], [6.782, 7.572, 11.918], [2.774, 3.098, 12.469], [4.824, 8.987, 5.299], [7.979, 6.825, 6.864], [5.233, 2.761, 11.795], [4.66, 6.22, 9.719], [0.956, 5.561, 10.506], [10.348, 5.186, 8.1], [2.531, 0.42, 9.638], [8.827, 7.401, 9.771], [9.706, 1.882, 7.82], [1.426, 1.201, 10.534], [6.88, 5.981, 12.067], [8.849, 5.812, 10.091], [5.014, 4.557, 7.615], [6.409, 1.739, 11.334], [10.426, 5.354, 6.484], [1.465, 5.712, 6.032], [9.204, 3.16, 11.771], [2.148, 9.383, 9.23], [2.702, 5.34, 8.31], [9.922, 3.511, 10.337], [10.083, 3.88, 5.928], [10.085, 1.909, 12.368], [9.359, 0.531, 8.654], [7.016, 2.098, 5.805], [4.957, 0.007, 5.906], [5.346, 5.989, 5.356], [6.513, 0.741, 8.275], [1.21, 9.049, 7.938], [5.143, 7.518, 5.966], [9.977, 2.309, 6.274], [7.622, 8.082, 10.612], [2.412, 8.558, 14.056], [4.846, 9.329, 13.937], [9.336, 6.486, 5.989], [7.905, 10.429, 8.293], [3.774, 0.259, 10.652], [2.366, 6.455, 7.183], [0.948, 1.643, 5.939], [7.375, 8.346, 13.215], [6.201, 1.197, 9.806], [7.331, 5.355, 7.053], [1.222, 3.438, 14.531], [8.602, 1.874, 5.465], [3.8, 3.712, 9.963], [1.222, 7.476, 7.728], [6.362, 3.542, 5.404], [3.753, 7.246, 6.829], [2.174, 0.802, 6.619], [4.086, 6.679, 11.166], [5.979, 4.816, 6.334], [10.334, 9.829, 8.213], [5.356, 10.391, 7.504], [4.13, 4.898, 8.931], [1.809, 9.721, 6.591], [2.348, 9.18, 18.917], [3.964, 3.706, 11.587], [3.577, 0.885, 5.798], [9.413, 0.634, 10.258], [4.043, 5.298, 12.047], [0.958, 7.05, 11.156], [8.545, 7.534, 8.184], [7.421, 5.312, 21.67], [4.16, 6.802, 17.652], [2.169, 6.431, 21.966], [2.128, 6.819, 19.803], [8.567, 9.805, 15.143], [9.171, 1.179, 21.968], [6.965, 3.425, 17.271], [7.419, 7.838, 21.478], [7.425, 0.724, 17.904], [3.919, 3.847, 23.066], [3.911, 2.591, 21.483], [5.67, 7.804, 23.429], [2.169, 1.182, 21.968], [0.163, 0.27, 18.441], [5.671, 6.43, 21.961], [3.919, 9.096, 23.064], [2.172, 4.997, 23.496], [6.315, 3.364, 14.216], [0.222, 4.894, 16.595], [0.416, 7.837, 21.48], [7.379, 7.709, 19.26], [7.187, 4.993, 13.747], [5.624, 10.315, 17.353], [5.673, 4.995, 23.49], [0.418, 2.588, 21.485], [5.712, 8.973, 18.925], [6.706, 10.048, 14.157], [5.67, 1.18, 21.966], [9.17, 2.552, 23.438], [2.167, 7.804, 23.436], [5.67, 10.244, 23.493], [2.171, 10.246, 23.494], [3.919, 0.065, 21.674], [7.419, 2.588, 21.482], [4.714, 4.542, 16.449], [5.498, 5.16, 18.192], [7.377, 2.316, 19.252], [0.296, 2.11, 19.317], [3.896, 7.889, 19.288], [9.322, 1.972, 16.28], [6.056, 0.867, 15.562], [0.419, 9.093, 23.065], [7.42, 9.092, 23.063], [9.17, 10.242, 23.494], [3.524, 4.276, 18.699], [6.51, 0.572, 12.455], [5.596, 6.575, 19.85], [9.188, 0.099, 16.95], [9.212, 6.938, 19.855], [7.42, 0.063, 21.676], [5.453, 2.769, 15.827], [4.08, 2.521, 19.428], [9.169, 7.801, 23.432], [9.004, 3.781, 16.806], [2.262, 1.516, 19.84], [7.421, 3.846, 23.063], [5.682, 1.263, 19.879], [9.169, 4.995, 23.492], [6.246, 8.853, 16.062], [0.42, 3.844, 23.069], [8.666, 8.701, 17.942], [5.669, 2.555, 23.434], [6.106, 6.39, 14.792], [0.42, 0.061, 21.675], [0.422, 5.31, 21.676], [2.168, 2.555, 23.44], [9.172, 6.429, 21.963], [3.911, 7.84, 21.48], [9.032, 1.319, 19.975], [3.919, 5.314, 21.675], [2.184, 0.879, 13.755], [4.384, 1.569, 17.584], [5.852, 3.726, 19.534], [9.254, 3.455, 18.758], [7.927, 7.393, 15.927], [3.536, 2.638, 15.099], [0.503, 9.897, 12.126], [3.295, 9.812, 12.573], [7.18, 6.334, 17.825], [0.462, 8.172, 19.278], [2.197, 0.394, 17.315], [7.71, 2.691, 11.418], [0.302, 5.481, 14.375], [1.399, 2.591, 17.653], [5.117, 7.825, 11.716], [2.41, 5.996, 15.286], [4.217, 7.626, 15.452], [10.075, 7.363, 15.189], [3.848, 9.427, 16.76], [0.469, 7.045, 12.694], [0.546, 10.015, 16.076], [0.232, 9.126, 14.177], [2.422, 4.317, 16.698], [8.503, 5.158, 15.281], [9.118, 4.351, 12.873]]}, "run_times": ["melt and quench of 2 cells with the learned potential PET-MAD, 64 runs (167 atoms): 2,068 to 5,262 s each on 4 vCPUs (AMD EPYC, Intel Xeon).", "r²SCAN relaxation in VASP, 128 runs (167 atoms): 1,281 to 13,931 s each on 16 vCPUs (AMD EPYC, Intel Xeon).", "HSE06 single point in VASP, 4 runs (167 atoms): 1,666 to 3,541 s each on 16 vCPUs (AMD EPYC, Intel Xeon)."]}